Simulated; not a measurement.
{"formula": "MgTi5In2", "space_group": "Amm2", "property": "magnetic moments under pressure", "method": {"name": "r²SCAN, from cells of slightly less and more volume with the shape and atoms relaxed, at 0 K", "program": "dft", "known_error": "In our tests of r²SCAN on three strongly magnetic metals, the net moment's fall with pressure was within 12% of the measured one in two of them, but three times too small in YFe₂, and in 29 crystals whose d ln m/d ln V was 1 or more, another meta-GGA found no magnetic order in half, and typically differed by a factor of two in the rest."}, "notes": ["The remaining notes are on the crystal's structure and ground state.", "r²SCAN can give a metal moments that are too large, or that the real one lacks, and can choose the wrong order."], "caution": "Some of these results are doubtful; see the notes after them.", "values": {"log_moment_slope_with_log_volume": 0.62, "hydrostatic_bulk_modulus_GPa": 91.8}, "structure": {"cell": {"a": 4.812, "b": 5.916, "c": 10.655}, "sites": [["Mg", "2a", 0, 0, 0], ["Ti", "2b", 0.5, 0, 0.3488], ["Ti", "4d", 0, 0.2332, 0.249], ["Ti", "4e", 0.5, 0.2569, 0.6057], ["In", "2a", 0, 0, 0.5073], ["In", "2b", 0.5, 0, 0.8439]], "relaxed_in": "r²SCAN", "starting_structure": "a calculated one from the Open Quantum Materials Database"}, "ground_state": {"method": "r²SCAN", "program": "dft", "energy_above_hull_meV_per_atom": 25, "magnetic_order": "ferromagnetic"}, "notes_on_the_results": {"notes": ["With 2% less and more volume (steps of 0.02 in ln V), and the shape and atoms relaxed, in the same magnetic order, the pressure changes by +1.91 and −1.76 GPa, which is a bulk modulus of 91.8 GPa. Each 1% of volume changes a by 0.32%, b by 0.34% and c by 0.34%.", "The integral of the spin density's size, which is 0.88 μB per atom, changes by −1.27% when squeezed and by +1.20% when stretched, so d ln m/d ln V is 0.62. The net moment changes by −0.068 and +0.063 μB per formula unit.", "Its elastic constants didn't settle whether the structure is mechanically stable, and these results are for it with its symmetry kept."]}, "run_times": {"this_property": ["r²SCAN relaxation in a fixed cell, 8 runs (8 atoms, 640 k-points, spin-polarised): from 58 s to 1.9 min (both of those: 3 steps) on 16 vCPUs (Intel Xeon), summing to 12 min."]}}